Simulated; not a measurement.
{"formula": "KPO2F2", "space_group": "Pnma", "property": "surface energy and band edges", "of": {"face": "(1 0 0)", "termination": "half a plane of F, with K at 0.81 Å beneath it as cut"}, "method": {"name": "r²SCAN on a slab, with HSE06 for the band edges that are marked so", "program": "dft", "known_error": "In our tests on ten faces, ionisation energies were on average 0.4 eV off in HSE06 and 0.8 in r²SCAN, and up to 1.1 and 1.7 too low (MgO), and seven faces' affinities 0.3 and 0.4 eV off on average, and up to 0.9 and 1.2; the surface energy is untested."}, "notes": ["The band edges are the crystal's own, and leave out the face's states in the gap.", "The cut leaves half of one plane on each side, and a face that ends in a whole plane can have very different values.", "The cut breaks 12.7 K–F (2.79 to 3.29 Å) and 8.4 K–O (2.89 Å) bonds per nm², for the two new faces together.", "The slab is bare and stoichiometric. A learned potential (PET-OMat) chose its cut and starting positions, from which r²SCAN relaxed it, with its middle held. A reconstruction may have been missed.", "The remaining notes are on the crystal's structure and ground state.", "The gap in r²SCAN is typically 20 to 30% too narrow, by our tests."], "caution": "Some of these results are doubtful; see the notes after them.", "values": {"surface_energy_J_per_m2": 0.19, "ionisation_energy_eV": 7.4, "electron_affinity_eV": 1.16, "ionisation_energy_hse06_eV": 8.29, "electron_affinity_hse06_eV": 0.92, "gap_at_face_eV": 5.84, "filled_surface_states_above_valence_top_eV": 0.39, "tensile_surface_stress_averaged_over_directions_N_per_m": 0.0, "outer_atoms_move_out_from_slab_middle_A": {"F": 0.06}}, "structure": {"cell": {"a": 7.803, "b": 6.218, "c": 7.624}, "sites": [["K", "4c", 0.145, 0.25, 0.1396], ["P", "4c", 0.1012, 0.25, 0.6902], ["O", "8d", 0.1039, 0.0419, 0.7834], ["F", "4c", 0.2492, 0.25, 0.5501], ["F", "4c", 0.4479, 0.25, 0.9442]], "relaxed_in": "r²SCAN", "starting_structure": "a measured one from the Crystallography Open Database", "slab": {"atoms": 72, "thickness_A": 23.4, "surface_cell": {"a": 6.22, "b": 7.62, "gamma": 90.0}}}, "ground_state": {"method": "r²SCAN", "program": "dft", "energy_above_hull_meV_per_atom": 4, "magnetic_order": "none"}, "notes_on_the_results": {"notes": ["The gap is wider than any in our tests, so the band edges may be off by more than in those.", "Another cut of this face gives 0.22 J/m²."]}, "run_times": {"this_property": ["The learned potential PET-OMat, first guess at the structure, which DFT may not use (24 atoms): 15 s on 4 vCPUs (AMD EPYC).", "The learned potential PET-OMat, screening and relaxations of candidate slabs, 4 runs: from 2.4 min (at most 128 atoms, 1 face) to 10 min (at most 128 atoms, 13 faces) on 16 vCPUs, summing to 21 min.", "r²SCAN relaxation in a fixed cell, 8 runs (cell with vacuum): from 36 s (48 atoms, 9 k-points, 8 steps) to 3.2 min (144 atoms, 6 k-points, 10 steps) on 16 vCPUs, summing to 9.9 min.", "r²SCAN single point, 9 runs (cell with vacuum): from 9 s (48 atoms, 12 k-points) to 52 s (72 atoms, 12 k-points) on 16 vCPUs, summing to 4.3 min.", "r²SCAN single point, 6 runs: from 31 s (24 atoms, 48 k-points) to 57 s (48 atoms, 4 k-points, cell with vacuum) on 4 vCPUs (Intel Xeon), summing to 4.2 min.", "r²SCAN single point with band energies, 4 runs (cell with vacuum): from 47 s (72 atoms, 12 k-points, bands at 16 k-points) to 5.5 min (144 atoms, 6 k-points, bands at 14 k-points) on 16 vCPUs, summing to 8.4 min.", "r²SCAN single point with band energies, 2 runs (24 atoms, bands at 1 k-point): 20 s (36 k-points) and 22 s (3×3×3 k-mesh) on 4 vCPUs (Intel Xeon).", "HSE06 single point with band energies (24 atoms, 3×3×3 k-mesh, bands at 2 k-points): 26 s on 16 vCPUs (Intel Xeon).", "HSE06 single point, 4 runs (cell with vacuum): from 24 s (48 atoms, 4 k-points) to 94 s (96 atoms, 2 k-points) on 16 vCPUs, summing to 4.2 min.", "Together these used 13 vCPU-hours.", "These runs were for 4 cuts of its faces together."]}}